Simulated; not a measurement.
{"series": "The resistivity of foreign atoms on the Al site 2b of Al3Hf", "what_changes": "the foreign element", "about": "These values are gathered from the members' own records, and the series may have further members that aren't given here. A pair of members is compared in the methods that have both. The methods disagree on it if two put it in opposite orders, each by more than any stated margin, and it's otherwise too close to tell if one is within that margin. Signs are counted likewise. A percentage is null where the mean size is within the margin. Agreement between methods doesn't show that they're right.", "quantities": [{"quantity": "the added resistivity in the dilute limit, in µΩ·cm per at.%, as a mean over directions", "methods_and_checks": ["The cold residual resistivity of a lone relaxed defect, by plane-wave PAW DFT, with no spin–orbit coupling. This method passed its lab check on elemental metals. The main method differed from the measured residual resistivities of 67 solutes and vacancies, in 12 elemental metals, by 30% on average, where our limit for passing is 35%. The 6 vacancies were off by a factor of 1.6 on average (5 too high), and the 12 solutes in cobalt by a factor of 1.6 on average (11 too low). The worst was a magnetic solute, too low by a factor of 4.9 in r²SCAN, but within a quarter in three other functionals. The main method differed from 6 less certain values, among them Ru's only two, by a factor of 2.3 on average. We found no measurement for Rh, Ir or a compound."], "members": [{"member": "C", "r²SCAN": 29.7, "PBEsol": 30.2, "RPBE": 29.6, "LAK": 28.6}, {"member": "N", "r²SCAN": 42.2, "PBEsol": 42.8, "RPBE": 42.3, "LAK": 41.1}, {"member": "O", "r²SCAN": 46.6, "PBEsol": 46.7, "RPBE": 46.7, "LAK": 45.8}, {"member": "Cl", "r²SCAN": 19.8, "PBEsol": 20.0, "RPBE": 20.2, "LAK": 19.4}], "agreement": {"margin": 0.1, "all methods": {"on_each_member's_sign": {"agree": 4, "disagree": 0}, "on_each_pair's_order": {"agree": 6, "disagree": 0}}, "PBEsol against r²SCAN": {"on_each_member's_sign": {"agree": 4, "disagree": 0}, "on_each_pair's_order": {"agree": 6, "disagree": 0}, "mean_difference": 0.35, "mean_absolute_difference_as_percent_of_the_mean_size": 1.0, "mean_absolute_difference_in_changes_between_members_as_percent_of_their_mean_size": 1.9}, "RPBE against r²SCAN": {"on_each_member's_sign": {"agree": 4, "disagree": 0}, "on_each_pair's_order": {"agree": 6, "disagree": 0}, "mean_difference": 0.125, "mean_absolute_difference_as_percent_of_the_mean_size": 0.5, "mean_absolute_difference_in_changes_between_members_as_percent_of_their_mean_size": 1.6}, "LAK against r²SCAN": {"on_each_member's_sign": {"agree": 4, "disagree": 0}, "on_each_pair's_order": {"agree": 6, "disagree": 0}, "mean_difference": -0.85, "mean_absolute_difference_as_percent_of_the_mean_size": 2.5, "mean_absolute_difference_in_changes_between_members_as_percent_of_their_mean_size": 2.6}}}]}